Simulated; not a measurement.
{"formula": "NiVSe3", "space_group": "Ama2", "property": "relaxed structure and formation energy", "method": {"name": "r²SCAN+rVV10", "program": "dft", "known_error": "On layered crystals in our tests, it missed measured formation enthalpies by 0.08 eV per atom and volumes by 1.9% on average. Its competing phases and elements may have used any of our builds. Put on one zero, their energies agreed within 0.13 meV per atom in nine of ten, but about one magnetic run in fifty ended in another state."}, "notes": ["The hull is built from a list of measured and predicted phases of these elements, in the same method. Most of those were relaxed by a learned potential and then loosely by DFT, which in a few left the potential's cell as it was.", "In our tests the cohesive energies of 22 transition metals missed by 0.4 eV per atom on average, and a compound carries its elements' errors in proportion.", "The states at the Fermi level are averaged over about 0.1 eV.", "A label such as Se1 counts that element's sites, in the structure's order.", "The formation energy is relative to ferromagnetic fcc Ni, bcc V and trigonal Se.", "Our list of phases has no other structure of this formula, so none was compared.", "Without a U, r²SCAN+rVV10 can turn an insulating sulfide or selenide with moments into a metal, as r²SCAN did GaV₄S₈ in our tests, though most such metals had no gap in HSE06 either.", "r²SCAN+rVV10 can give a metal moments that are too large, or that the real one lacks, and can choose the wrong order."], "values": {"formation_energy_eV_per_atom": -0.538, "energy_above_hull_meV_per_atom": 154, "cohesive_energy_eV_per_atom": 4.13, "band_gap_eV": 0.0, "states_at_fermi_level_per_eV_per_atom": 0.61, "unenhanced_sommerfeld_coefficient_mJ_per_K2_per_mol_of_atoms": 1.44, "density_g_per_cm3": 5.49, "volume_Å3_per_atom": 20.98, "magnetic_order": "antiferromagnetic", "kind_of_order_is_decided_in_this_method": true, "net_moment_μB_per_formula_unit": 0.0, "dimensions_of_bonding": 2, "is_polar": true, "nearest_neighbours_Å": {"Ni–Se": 2.26, "V–Se": 2.41}, "neighbours": {"Ni": "4 Se (2 at 2.26 and 2 at 2.28 Å) and 2 V at 2.76 Å [NiSe₄ tetrahedron, angles 98 to 116°]", "V": "6 Se at 2.41 to 2.73 Å and 2 Ni at 2.76 Å [VSe₆ octahedron, uneven bonds, angles 83 to 102°]", "Se1": "1 Ni at 2.28 Å and 2 V at 2.47 Å", "Se2": "1 Ni at 2.28 Å and 3 V (2 at 2.49 and 1 at 2.73 Å)", "Se3": "2 Ni at 2.26 Å and 1 V at 2.41 Å"}, "shortest_distances_of_other_pairs_Å": {"Ni–Ni": 3.43, "V–V": 3.43}, "lowest_mixture_of_other_formulas": [{"formula": "V5Se8", "space_group": "C2/m", "share_of_atoms": 0.52, "formation_energy_eV_per_atom": -0.987, "structure_is_from": "the Materials Project"}, {"formula": "Ni3Se4", "space_group": "Fd-3m", "share_of_atoms": 0.42, "formation_energy_eV_per_atom": -0.378, "structure_is_from": "the Materials Project"}, {"formula": "NiSe2", "space_group": "Pa-3", "share_of_atoms": 0.06, "formation_energy_eV_per_atom": -0.346, "structure_is_from": "the Materials Project"}], "energy_above_that_mixture_meV_per_atom": 154}, "structure": {"cell": {"a": 3.427, "b": 21.044, "c": 5.819}, "sites": [["Ni", "4b", 0.25, 0.1315, 0], ["V", "4b", 0.25, 0.3327, 0.152], ["Se", "4b", 0.25, 0.1231, 0.3912], ["Se", "4b", 0.25, 0.2321, 0.8556], ["Se", "4b", 0.25, 0.4294, 0.3738]], "relaxed_in": "r²SCAN+rVV10", "before_relaxation": {"source": "a calculated one from the Alexandria database", "space_group": "Ama2", "cell": {"a": 3.406, "b": 22.004, "c": 5.892}, "sites": [["Ni", "4b", 0.25, 0.1344, 0], ["V", "4b", 0.25, 0.3301, 0.1607], ["Se", "4b", 0.25, 0.1308, 0.3918], ["Se", "4b", 0.25, 0.2326, 0.8619], ["Se", "4b", 0.25, 0.4251, 0.3649]]}}, "notes_on_the_results": {"notes": ["DFT reaches this structure both by itself and after a learned potential has taken the relaxation's first steps. No distortion of lower symmetry was looked for, except any that an order of spins or orbitals brings, so the crystal may be unstable against one.", "Through its 4 Se, Ni shares edges with 2 V, and corners with 2 Ni (Ni–Se–Ni 98°) and 3 V. Through its 6 Se, V shares edges with 2 Ni and 2 V, and corners with 3 Ni and 4 V (V–Se–V 136°).", "The strongest bonds, judged by their lengths, form layers, and the shortest contact between those is Se–Se at 3.43 Å."]}, "run_times": {"relaxation_and_ground_state": ["The learned potential PET-OMat, first guess at the structure, which DFT may not use (10 atoms): 19 s on 4 vCPUs (Intel Xeon).", "r²SCAN+rVV10 single point, 2 runs (10 atoms, 40 k-points, spin-polarised): 3.2 to 3.9 min each on 4 vCPUs (Intel Xeon).", "r²SCAN+rVV10 relaxation, 9 runs: from 23 s (10 atoms, 80 k-points, spin-polarised, 5 steps) to 6.7 min (20 atoms, 144 k-points, spin-polarised, 8 steps) on 16 vCPUs (Intel Xeon), summing to 15 min.", "r²SCAN+rVV10 single point (10 atoms, 224 k-points, light settings): 29 s on 4 vCPUs (Intel Xeon).", "r²SCAN+rVV10 single point, 17 runs (spin-polarised, light settings): from 16 s (10 atoms, 224 k-points) to 70 s (20 atoms, 120 k-points) on 16 vCPUs (Intel Xeon), summing to 10 min.", "r²SCAN+rVV10 single point with band energies (10 atoms, 432 k-points, bands at 276 k-points, spin-polarised): 1.8 min on 16 vCPUs (Intel Xeon).", "Together these used 7.9 vCPU-hours."]}}